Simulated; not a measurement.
{"formula": "GeNb2Te4", "space_group": "P2_1/c", "property": "one free layer's structure and bands, and the energy to peel it off the crystal", "method": {"name": "r²SCAN+rVV10, with HSE06 for the gap that is marked so", "program": "dft", "known_error": "In our tests its exfoliation energies lay within the wide scatter of measurements for three crystals and 35% under the one measurement for a fourth, the gaps of 11 monolayers were on average a fifth narrower than tunnelling spectra give on a substrate (which itself narrows them), and the ionisation energies of three dichalcogenides were within 0.15 eV of the usual values on a substrate, so that with the narrow gaps their affinities came out 0.4 to 0.6 eV too large, while wide-gap BN's ionisation energy was 1.5 eV too small. Those tests were all without HSE06."}, "notes": ["X lies along the layer's a, and Y along its b.", "The layer's other figures leave out spin–orbit coupling.", "The shortest contact between the crystal's layers is Te–Te.", "The layer was relaxed with about 14 Å of vacuum between its images, keeping its symmetry, and wasn't tested for distortions or unstable vibrations. Its cell is converged to about 0.3% by its stress, with any steps made between relaxations in fixed cells.", "The space group and the ground state are the bulk crystal's, as are the sizes of the errors in the later notes, though their warnings about the method hold for the layer too."], "caution": "Some of these results are doubtful; see the notes after them.", "values": {"exfoliation_energy_meV_per_Å2": 20.4, "exfoliation_energy_meV_per_atom": 75, "layer_band_gap_eV": 0.48, "layer_gap_is_direct": null, "layer_least_direct_gap_eV": 0.57, "layer_least_direct_gap_at": "a point 0.4 of the way from Γ to Y", "layer_band_gap_hse06_eV": 0.7, "layer_band_gap_with_spin_orbit_eV": 0.46, "layer_ionisation_energy_eV": 4.84, "layer_electron_affinity_eV": 4.36, "layer_magnetic_order": "none", "layer_thickness_between_outermost_nuclei_Å": 3.78, "layer_strain_when_freed_percent": {"least": -0.2, "greatest": 0.0}, "layer_spacing_in_the_crystal_Å": 7.18, "shortest_contact_between_layers_Å": 3.86}, "structure": {"free_layer": {"layer_group_in_its_standard_setting": "pbam", "cell": {"a": 6.482, "b": 7.93, "gamma": 90.0}, "columns": ["element", "x", "y", "height_Å"], "atoms": [["Ge", 0.0, 0.0, 0.0], ["Ge", 0.5, 0.5, 0.0], ["Nb", 0.1061, 0.3402, 0.0], ["Nb", 0.3939, 0.8402, 0.0], ["Nb", 0.6061, 0.1598, 0.0], ["Nb", 0.8939, 0.6598, 0.0], ["Te", 0.2139, 0.6146, -1.892], ["Te", 0.2861, 0.1146, -1.892], ["Te", 0.7139, 0.8854, -1.892], ["Te", 0.7861, 0.3854, -1.892], ["Te", 0.2139, 0.6146, 1.892], ["Te", 0.2861, 0.1146, 1.892], ["Te", 0.7139, 0.8854, 1.892], ["Te", 0.7861, 0.3854, 1.892]], "relaxed_in": "r²SCAN+rVV10"}, "bulk_crystal": {"cell": {"a": 6.483, "b": 7.947, "c": 15.053, "beta": 107.4}, "sites": [["Ge", "4e", 0.25, 0.1253, 0.2495], ["Nb", "4e", 0.144, 0.715, 0.7499], ["Nb", "4e", 0.3558, 0.0344, 0.7503], ["Te", "4e", 0.0564, 0.011, 0.3813], ["Te", "4e", 0.1266, 0.5112, 0.3819], ["Te", "4e", 0.3733, 0.7387, 0.1185], ["Te", "4e", 0.4447, 0.241, 0.1182]], "relaxed_in": "r²SCAN+rVV10", "starting_structure": "a calculated one from the Materials Project"}}, "ground_state": {"method": "r²SCAN+rVV10", "program": "dft", "energy_above_hull_meV_per_atom": 0, "magnetic_order": "none"}, "notes_on_the_results": {"notes": ["Those differ slightly, which adds to the error of any difference between the runs, and can by itself fail a check.", "The layer's gap comes out indirect, with its valence top at Γ and its conduction bottom at a point 0.5 of the way from Γ to Y, but by under 0.1 eV, too little for the method to settle.", "In HSE06, by the DFT code, at the same positions and without spin–orbit coupling, the layer's gap is 0.70 eV, direct or nearly so. The crystal's gap in HSE06 is 0.24 eV.", "In the DFT code's r²SCAN+rVV10, the layer's gap is 0.46 eV with spin–orbit coupling and 0.48 eV without.", "The remaining notes are on the crystal's structure and ground state.", "The ground state's band edges weren't searched for again with spin–orbit coupling, so its gap with that may be too wide.", "In r²SCAN+rVV10, a gap as narrow as this crystal's is often half the real one, or less."]}, "run_times": {"this_property": ["r²SCAN+rVV10 single point, 9 runs: from 18 s (14 atoms, 63 k-points, cell with vacuum) to 2.1 min (28 atoms, 315 k-points) on 16 vCPUs (AMD EPYC), summing to 14 min.", "r²SCAN+rVV10 single point, 2 runs (14 atoms): 23 s (18 k-points) and 30 s (20 k-points, cell with vacuum) on 4 vCPUs (AMD EPYC).", "r²SCAN+rVV10 relaxation in a fixed cell, 4 runs (14 atoms, 63 k-points, cell with vacuum): from 21 s to 26 s (both of those: 4 steps) on 16 vCPUs (AMD EPYC), summing to 96 s.", "r²SCAN+rVV10 single point with band energies, 4 runs (14 atoms, 20 k-points, cell with vacuum): from 14 s (bands at 18 k-points) to 24 s (bands at 48 k-points) on 16 vCPUs (AMD EPYC), summing to 69 s.", "HSE06 single point with band energies (14 atoms, 8 k-points, bands at 3 k-points, cell with vacuum): 25 s on 32 vCPUs (AMD EPYC).", "HSE06 single point (14 atoms, 8 k-points, cell with vacuum): 19 s on 32 vCPUs (AMD EPYC).", "HSE06 single point with band energies, 2 runs (28 atoms, 16 k-points): 48 s (bands at 1 k-point) and 1.8 min (bands at 5 k-points) on 32 vCPUs.", "HSE06 single point (28 atoms, 16 k-points): 6.7 min on 32 vCPUs (Intel Xeon).", "r²SCAN+rVV10+SOC single point with band energies (14 atoms, 18 k-points, bands at 16 k-points): 35 s on 16 vCPUs (AMD EPYC).", "Together these used 10 vCPU-hours."]}}